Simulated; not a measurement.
{"formula": "RbPb2PuBr8", "space_group": "P2/m", "property": "magnetic ground state among collinear orders", "method": {"name": "r²SCAN+U (U = 1 eV on Pu)", "program": "dft", "known_error": "Our tests don't give its error for the magnetic order of a compound of Np or Pu, and it can choose the wrong order, or give one to a crystal that really has none."}, "notes": ["The moments are spins alone, and a site's is that within a sphere whose radius is about 0.4 of its atom's shortest bond.", "The values with spin–orbit coupling rest on a further run, with no atom moved and the spins started along c. All the others leave it out. A small change in an actinide's spin doesn't show that the coupling matters little.", "The moments on plutonium are the spins alone, without the orbital moment, which opposes the spin and is usually as large or larger. The real moments on plutonium, and their order, may be quite different, or they may vanish. With five 5f electrons plutonium's real moment is about 1 μB at most, and with six it is zero, so a larger spin here doesn't mean a larger real moment.", "Without spin–orbit coupling, the gap in r²SCAN+U of a compound of Pb, Bi or Po can be far wider than the real one, as it is in PbTe and Bi₂Te₃.", "With spin–orbit coupling a gap in r²SCAN+U is usually too narrow, so it needn't be nearer the real one than the gap without."], "caution": "Some of these results are doubtful; see the notes after them.", "structure": {"cell": {"a": 6.951, "b": 9.299, "c": 7.207, "beta": 90.96}, "sites": [["Rb", "1a", 0, 0, 0], ["Pb", "2l", 0.5, 0.2484, 0.5], ["Pu", "1b", 0, 0.5, 0], ["Br", "2m", 0.265, 0, 0.6189], ["Br", "2n", 0.2408, 0.5, 0.668], ["Br", "4o", 0.2528, 0.2833, 0.1504]], "relaxed_in": "r²SCAN+U (U = 1 eV on Pu)", "starting_structure": "a calculated one from the Alexandria database"}, "values": {"magnetic_order": "ferromagnetic", "kind_of_order_is_decided_in_this_method": false, "net_moment_μB_per_formula_unit": 5.0, "magnetisation_T": 0.13, "site_moments_μB": {"Pu": 4.81}, "with_spin_orbit": {"sizes_of_spin_moments_μB": {"Pu": 4.65}, "net_spin_moment_μB_per_formula_unit": 4.86}, "without_it_on_the_same_k_points": {"sizes_of_spin_moments_μB": {"Pu": 4.81}, "net_spin_moment_μB_per_formula_unit": 5.0}, "list_of_orders": [{"order": "spins opposed in none of the Pu–Pu pairs at 6.95 Å, none at 7.21 Å and all at 9.30 Å", "energy_meV_per_magnetic_atom": -0.1}, {"order": "spins opposed in all of the Pu–Pu pairs at 6.95 Å, all at 7.21 Å and all at 9.30 Å", "energy_meV_per_magnetic_atom": -0.1}, {"order": "spins opposed in all of the Pu–Pu pairs at 6.95 Å, all at 7.21 Å and none at 9.30 Å", "energy_meV_per_magnetic_atom": -0.1}, {"order": "parallel spins", "energy_meV_per_magnetic_atom": 0}]}, "ground_state": {"method": "r²SCAN+U", "program": "dft", "energy_above_hull_meV_per_atom": 46}, "notes_on_the_results": {"notes": ["By their coarse meshes of k-points, the list's energies can be several meV off.", "The lowest orders that were compared lie within 1 meV per magnetic atom of each other, so in this method the crystal would order only below about 10 K, if at all, unless other pairs of spins couple more strongly.", "The magnetic order is undecided, since the lowest states are too close to rank with confidence. One of them has opposed spins and no net moment, and the values are for another.", "This is the lowest state found from eight collinear starts. The list's distances and energies, per Pu, are from rougher runs with fewer k-points, on the structure relaxed from parallel spins. With the full k-points, and relaxed only where that promised a gain, the best other state lies within 0.1 meV per Pu of it. The list leaves out further states, from +0.1 up.", "The electrons with a U may settle in several states, and this is the lowest that a search found in this cell."]}}